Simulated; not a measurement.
{"formula": "ZnGa2Se4", "space_group": "P-42m", "property": "point defect", "of": {"defect": "Li on Zn's site"}, "method": {"name": "HSE06 supercell at one k-point, with the atoms held where r²SCAN left them after a search in PBEsol, and corrected for its size", "program": "VASP 6.6.1, with our DFT code for the band gap and the permittivities, and pydefect 0.10.1 for the correction", "known_error": "Only two deep acceptors' levels were checked, which were 0.06 and 0.13 eV deeper than measured; it binds localised holes less deeply than our study in r²SCAN, by up to 2 eV in the widest gaps."}, "notes": ["Charges from +1 to −1 were calculated, in a supercell of 56 atoms whose images lie 11.3 Å apart. There, at one mean-value k-point, away from Γ, VASP relaxed eight defect structures with PBEsol, and then, with r²SCAN, the best at each charge that the defect held. A relaxation stops, often at its first step in the second functional, once it is predicted to gain under 4 meV more in the first or 8 meV in the second, and that gain is counted. One that runs out of steps may have up to 50 meV left. The size correction (after Kumagai and Oba) uses a static permittivity of 9.9 to 10.2 by axis.", "Only the nearest neighbours are listed, so longer bonds may be left out.", "The remaining notes are on the crystal's structure and ground state.", "The gap in r²SCAN is typically 20 to 30% too narrow, by our tests."], "caution": "The crystal's structure or ground state is in some doubt; see the notes after the results.", "values": {"host_band_gap_eV": 2.17, "stable_charges": [0, -1], "further_charges_may_be_stable": true, "transition_levels": [{"charges": "0/-1", "above_valence_band_eV": 0.41, "below_conduction_band_eV": 1.77}]}, "structure": {"cell": {"a": 5.463, "c": 5.635}, "sites": [["Zn", "1a", 0, 0, 0], ["Ga", "2f", 0.5, 0, 0.5], ["Se", "4n", 0.2659, 0.2659, 0.2394]], "relaxed_in": "r²SCAN", "starting_structure": "a calculated one from the Alexandria database"}, "ground_state": {"method": "r²SCAN", "program": "our DFT code", "energy_above_hull_meV_per_atom": 9, "magnetic_order": "none"}, "notes_on_the_results": {"notes": ["VASP then ran HSE06 on two of the defect's structures and on the perfect cell, with the atoms held. Those are the states that were stable in r²SCAN or might become so, and the hybrid hasn't tested any other charge. The valence-band top is the perfect cell's highest level, moved by r²SCAN's step from its k-point to the true top, and the gap of 2.2 eV is HSE06's by our DFT code.", "As the Fermi level rises through the gap, the defect's charge goes from 0 to −1. (0/−1) lies 0.41 eV above the valence-band top and 1.77 eV below the conduction-band bottom. No positive state was found to be stable in the gap (but no starting structure put a second hole into the first one's distortion).", "Counting from the valence-band top, the study from r²SCAN's energies, in the same gap, has (0/−1) at 0.61 eV. That study's energy at a charge of 0 isn't plain r²SCAN's, whose self-interaction tends to spread a carrier. The trapped hole's energy is taken from its orbital, as calculated in the same structure without that carrier.", "At a charge of −1, it has 4 Se at 2.50 Å, where Zn had 4 Se at 2.46 Å. At a charge of 0, with one unpaired electron and 77% of the atoms' spin on two Se, it has 4 Se at 2.41 to 2.57 Å, where Zn had 4 Se at 2.46 Å, and lies 0.3 Å off the site.", "With self-interaction taken out, the study in r²SCAN traps a hole 0.61 eV from the valence-band top, at a charge of 0. Methods can differ by half an eV or more on such a carrier, even on one structure.", "The remaining notes are on the crystal's structure and ground state.", "The crystal lies 9 meV per atom above another structure of this formula, one from the Materials Project in space group I-4."]}, "run_times": {"this_property": ["Our DFT code, r²SCAN single point (7 atoms, 54 k-points): 7 s on 4 vCPUs (Intel Xeon).", "Our DFT code, HSE06 single point with band energies, 2 runs (7 atoms, 54 k-points, bands at 1 k-point): 20 to 42 s each on 16 vCPUs.", "Our DFT code, r²SCAN single point with band energies (7 atoms, 108 k-points, bands at 4 k-points): 8 s on 4 vCPUs (Intel Xeon).", "Our DFT code, r²SCAN DFPT Γ-point phonons, permittivity and Born charges with their ground state (7 atoms, 5×5×5 k-mesh, further k-points of its own for the field's response): 29 s on 16 vCPUs (AMD EPYC).", "pydefect, finite-size charge corrections, 14 runs: 2 to 3 s each on 4 vCPUs, summing to 29 s.", "Its runs, timed or not, include those on the perfect crystal, and the semilocal search for the defect's structures."]}}